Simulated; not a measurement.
{"formula": "Y2GeNbN5", "space_group": "Cmc2_1", "property": "refractive index and optical absorption", "method": {"name": "r²SCAN by independent particles, moved to HSE06's gap, without excitons, local fields, phonons or spin–orbit coupling", "program": "dft", "known_error": "In our tests on 54 crystals with direct gaps over 1.2 eV, it missed the refractive index measured below the gap by 3% on average, while Abbe numbers were about a quarter too high, and absorption near the edge was often only half the measured."}, "notes": ["The onsets share the error of HSE06's gap. In our tests on 150 semiconductors to which it gave 1 to 4 eV, HSE06 missed the measured gap by 0.3 eV on average, and was up to about 1 eV too narrow in ionic ones.", "Coordinates of k are in the reciprocal axes of the conventional cell."], "values": {"refractive_index_at_long_wavelengths": 2.92, "electronic_permittivity": 8.5, "refractive_index_at_589_nm": 3.2, "refractive_index_at_589_nm_by_polarisation": {"along a": 3.37, "along b": 3.11, "along c": 3.11}, "birefringence_at_long_wavelengths": 0.304, "birefringence_at_589_nm": 0.258, "abbe_number": null, "onset_of_direct_absorption_at_1_per_μm_eV": 1.62, "onset_above_band_gap_eV": 0.53, "onset_of_direct_absorption_at_10_per_μm_eV": 2.43, "direct_absorption_at_589_nm_per_μm": 6.6, "efficiency_of_an_ideal_solar_cell_0.5_μm_thick_by_direct_absorption_percent": 20.1}, "structure": {"cell": {"a": 3.164, "b": 13.64, "c": 10.087}, "sites": [["Y", "4a", 0, 0.1174, 0], ["Y", "4a", 0, 0.1293, 0.4321], ["Ge", "4a", 0, 0.491, 0.2377], ["Nb", "4a", 0, 0.2259, 0.7073], ["N", "4a", 0, 0.057, 0.6644], ["N", "4a", 0, 0.2855, 0.0688], ["N", "4a", 0, 0.2965, 0.3428], ["N", "4a", 0, 0.3704, 0.7026], ["N", "4a", 0, 0.4995, 0.4202]], "relaxed_in": "r²SCAN", "starting_structure": "a calculated one from the Alexandria database"}, "ground_state": {"method": "r²SCAN", "program": "dft", "energy_above_hull_meV_per_atom": 4, "magnetic_order": "none"}, "notes_on_the_results": {"notes": ["Every transition is moved up by 0.52 eV, which makes the least direct gap 1.37 eV, as in HSE06. The band gap in HSE06 is 1.09 eV, and without phonons nothing is absorbed between the two.", "The transition across r²SCAN's least direct gap, at a point near k = (0, 0.4, 0), is weak: its Kane energy 2|p|²/m is 0.02 eV, as a mean over polarisations (0.00 along a, 0.04 along b and 0.01 along c). The first transition at that point whose mean Kane energy is 1 eV or more lies 2.72 eV higher.", "Some polarisation reaches 1 per μm at 1.58 eV, and at 1.72 eV all of them do, a spread of 0.14 eV. By axis, it is first reached at 1.62 eV along a, 1.72 eV along b and 1.58 eV along c.", "Up to 8 eV, the mean ε₂, smoothed, has a peak of 7.1 at 5.0 eV.", "Light of 589 nm lies above the direct gap, so the index there is the real part of a complex one, which we haven't tested and which can change fast with the wavelength. The mean index doesn't rise from 656 nm to 486, where it is 3.21 and 3.19, so it has no Abbe number.", "Sunlight (AM1.5G) offers 44.3 mA/cm² above the band gap of 1.09 eV, of which a film 500 nm thick on a mirror, with no reflection at its front, absorbs 27.7 by direct transitions. With only the radiative loss of a perfect absorber with that gap, a film's efficiency would be 20.1%.", "The remaining notes are on the crystal's structure and ground state.", "At its size, the gap in r²SCAN is typically 20 to 40% too narrow, by our tests, and can be under half the real one."]}, "run_times": {"this_property": ["HSE06 single point with band energies (18 atoms, 80 k-points, bands at 1 k-point): 56 s on 16 vCPUs (AMD EPYC).", "HSE06 single point (18 atoms, 80 k-points): 94 s on 16 vCPUs (AMD EPYC).", "r²SCAN single point with independent-particle optics, 2 runs (18 atoms, 180 k-points): 67 s (1 k-point for the optics, 53 empty bands) and 15 min (80 empty bands) on 4 vCPUs (AMD EPYC).", "Together these used 1.8 vCPU-hours."]}}